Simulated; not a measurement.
{"material": "monolayer WSi₂N₄ on TaSe₂", "family": "contacts to monolayer semiconductors", "design": {"channel": "WSi2N4", "contact": "TaSe2", "face": null}, "system": "monolayer WSi₂N₄ on TaSe₂", "channel": "WSi₂N₄", "contact": "TaSe₂", "contact_structure": "2H", "contact_face": "(0001)", "method": "One unstrained sheet on a slab of the contact, relaxed in r²SCAN+rVV10 by our DFT code, with 0.1 eV of Gaussian smearing, from a structure that the learned potential PET-MAD had chosen and relaxed. The free sheet's HSE06 band edges, with spin–orbit shifts from r²SCAN in VASP, are placed by the electrostatic potential at the sheet's innermost atoms. The values are the cells' weighted mean.", "check_against_measurements": {"summary": "Against published spectra of 18 monolayers on clean conductors (such as those of Bruix et al.), hole barriers were 0.20 eV off (root mean square, and 0.64 at worst), and the change from one channel to another 0.13 eV off, while three monolayer transistors' electron barriers (Xing et al. and Liu et al.) were 0.16 to 0.63 eV under the calculated ones. The change from one contact to another is much less sure: in those spectra it was 0.23 eV off, no better than predicting no change (0.20), and in devices, mostly of thicker flakes that were calculated as one sheet, it was 0.34 eV off against 0.42, a gain that rests on one laboratory's series, with only 5 of 14 large calculated changes measured at half their size or more. One more measured contact gave no result, as its relaxation didn't settle. A later comparison, with one spectrum each of MoSSe, WSSe, PtTe₂, phosphorene, arsenene and PbI₂ (such as that of Sakano et al.), was worse: their hole barriers were 0.38 eV off (0.73 for phosphorene), and a change of channel 0.41 eV, against 0.73 for predicting none. Beyond those, only the dichalcogenides of Mo and W, PtSe₂, InSe and GaSe were compared. The other properties, the metallic compounds and most of the other contacts weren't.", "properties": {"electron barrier": {"bar": "missed, with an error of 0.23 eV in a change of contact in spectra, against 0.20 for predicting no change, though it met the bar in devices and, over all the spectra, for a change of channel", "least_change_taken_as_resolved": "0.45 eV"}, "hole barrier": {"bar": "missed, with an error of 0.23 eV in a change of contact in spectra, against 0.20 for predicting no change, though it met the bar in devices and, over all the spectra, for a change of channel", "least_change_taken_as_resolved": "0.45 eV"}}, "failed": {"a barrier's change between two contacts, against spectra": "an error in a change of 0.23 eV, against a bar of 0.40 and 0.20 for predicting no change, though it beat that against devices"}}, "limits": "This is an ideal, clean and static contact to an undoped sheet, unlike a metal that is evaporated straight onto one. The free sheet's edges are moved rigidly, which leaves out the contact's screening of the gap and the mixing of their states. Barriers read from transistors can be far lower. Only pure Fe, Co and Ni have spin, and no charge density wave is looked for. The sheet can shift one thin slab's work function by up to about 0.3 eV.", "definitions": "The electron barrier is the sheet's conduction edge less the Fermi level, and the hole barrier the Fermi level less its valence edge. The spacing is between the two facing planes of atoms. The work of separation parts the two without letting either relax.", "free_sheet": {"structure": "MoSi₂N₄ type (α₁)", "lattice_A": [2.892, 2.892], "ionisation_energy_eV": 5.548, "electron_affinity_eV": 2.854}, "values": {"electron_barrier_eV": 2.321, "hole_barrier_eV": 0.374, "work_function_of_slab_underside_eV": 5.611, "vacuum_level_change_on_adding_sheet_eV": -0.437, "rigid_work_of_separation_J_per_m2": 0.308, "spacing_between_outer_planes_A": 3.366}, "cells": [{"contact_thickness": "2 layers", "contact_strains": [-0.0325, -0.0325], "area_A2": 28.97, "weight": 0.177, "values": {"electron_barrier_eV": 2.301, "hole_barrier_eV": 0.393, "work_function_of_slab_underside_eV": 5.521, "vacuum_level_change_on_adding_sheet_eV": -0.366, "rigid_work_of_separation_J_per_m2": 0.322, "spacing_between_outer_planes_A": 3.372}, "largest_force_eV_per_A": 0.034, "structure_from_learned_potential": {"cell_A": [[5.784, 0.0, 0.0], [-2.892, 5.009, 0.0], [0.0, 0.0, 34.383]], "symbols": ["W", "N", "Si", "N", "N", "Si", "N", "W", "N", "Si", "N", "N", "Si", "N", "W", "N", "Si", "N", "N", "Si", "N", "W", "N", "Si", "N", "N", "Si", "N", "Se", "Se", "Se", "Ta", "Ta", "Ta", "Se", "Se", "Se", "Se", "Se", "Se", "Ta", "Ta", "Ta", "Se", "Se", "Se"], "positions_A": [[2.923, 4.933, 23.88], [2.922, 6.602, 25.149], [2.922, 6.6, 26.874], [4.368, 5.766, 27.383], [2.922, 6.601, 22.612], [2.924, 6.602, 20.88], [4.369, 5.768, 20.384], [1.476, 7.437, 23.878], [1.476, 9.106, 25.149], [1.476, 9.104, 26.874], [2.922, 8.27, 27.383], [1.475, 9.108, 22.612], [1.477, 9.108, 20.881], [2.924, 8.273, 20.395], [5.814, 4.933, 23.878], [5.814, 6.602, 25.148], [5.814, 6.6, 26.874], [7.26, 5.766, 27.383], [5.814, 6.602, 22.607], [5.816, 6.604, 20.872], [7.262, 5.768, 20.384], [4.369, 7.437, 23.878], [4.367, 9.106, 25.149], [4.368, 9.104, 26.874], [5.814, 8.27, 27.383], [4.37, 9.108, 22.612], [4.371, 9.109, 20.881], [5.816, 8.275, 20.384], [-0.005, -0.012, 16.974], [2.888, 1.658, 16.974], [-0.005, 3.327, 16.961], [0.959, 1.654, 15.273], [3.844, 3.329, 15.272], [0.958, 5.001, 15.272], [-0.006, -0.008, 13.57], [2.886, 1.661, 13.569], [-0.006, 3.33, 13.576], [4.82, 1.67, 10.401], [1.928, 3.339, 10.401], [-0.964, 5.009, 10.401], [0.964, 1.67, 8.707], [3.856, 3.339, 8.707], [0.964, 5.009, 8.707], [4.82, 1.67, 7.0], [1.928, 3.339, 7.0], [-0.964, 5.009, 7.0]]}, "structure_after_dft": {"cell_A": [[5.784, 0.0, 0.0], [-2.892, 5.009, 0.0], [0.0, 0.0, 34.383]], "symbols": ["W", "N", "Si", "N", "N", "Si", "N", "W", "N", "Si", "N", "N", "Si", "N", "W", "N", "Si", "N", "N", "Si", "N", "W", "N", "Si", "N", "N", "Si", "N", "Se", "Se", "Se", "Ta", "Ta", "Ta", "Se", "Se", "Se", "Se", "Se", "Se", "Ta", "Ta", "Ta", "Se", "Se", "Se"], "positions_A": [[2.912, 4.924, 23.842], [2.912, 6.594, 25.091], [2.912, 6.593, 26.825], [4.358, 5.758, 27.318], [2.912, 6.592, 22.592], [2.912, 6.592, 20.856], [4.358, 5.758, 20.364], [1.466, 7.428, 23.84], [1.466, 9.098, 25.091], [1.466, 9.098, 26.825], [2.912, 8.263, 27.319], [1.465, 9.098, 22.592], [1.466, 9.098, 20.856], [2.912, 8.263, 20.377], [5.804, 4.924, 23.84], [5.804, 6.593, 25.09], [5.804, 6.593, 26.824], [7.25, 5.758, 27.318], [5.804, 6.593, 22.589], [5.804, 6.594, 20.851], [7.25, 5.759, 20.364], [4.358, 7.428, 23.84], [4.358, 9.098, 25.091], [4.358, 9.098, 26.825], [5.804, 8.263, 27.318], [4.359, 9.098, 22.592], [4.359, 9.099, 20.856], [5.804, 8.264, 20.364], [-0.016, 0.001, 16.998], [2.904, 1.674, 16.998], [0.001, 3.318, 16.989], [1.011, 1.629, 15.292], [3.86, 3.394, 15.292], [0.91, 4.982, 15.291], [-0.016, 0.002, 13.596], [2.904, 1.676, 13.596], [0.001, 3.318, 13.596], [4.82, 1.67, 10.492], [1.928, 3.339, 10.492], [-0.964, 5.009, 10.492], [0.964, 1.67, 8.803], [3.856, 3.339, 8.803], [0.964, 5.009, 8.803], [4.82, 1.67, 7.102], [1.928, 3.339, 7.102], [-0.964, 5.009, 7.102]]}}, {"contact_thickness": "2 layers", "contact_strains": [0.007, 0.007], "area_A2": 94.15, "weight": 0.823, "values": {"electron_barrier_eV": 2.325, "hole_barrier_eV": 0.369, "work_function_of_slab_underside_eV": 5.631, "vacuum_level_change_on_adding_sheet_eV": -0.453, "rigid_work_of_separation_J_per_m2": 0.306, "spacing_between_outer_planes_A": 3.365}, "largest_force_eV_per_A": 0.009, "structure_from_learned_potential": {"cell_A": [[-2.892, 10.018, 0.0], [-7.23, -7.513, 0.0], [0.0, 0.0, 34.239]], "symbols": ["W", "N", "Si", "N", "N", "Si", "N", "W", "N", "Si", "N", "N", "Si", "N", "W", "N", "Si", "N", "N", "Si", "N", "W", "N", "Si", "N", "N", "Si", "N", "W", "N", "Si", "N", "N", "Si", "N", "W", "N", "Si", "N", "N", "Si", "N", "W", "N", "Si", "N", "N", "Si", "N", "W", "N", "Si", "N", "N", "Si", "N", "W", "N", "Si", "N", "N", "Si", "N", "W", "N", "Si", "N", "N", "Si", "N", "W", "N", "Si", "N", "N", "Si", "N", "W", "N", "Si", "N", "N", "Si", "N", "W", "N", "Si", "N", "N", "Si", "N", "Se", "Se", "Se", "Se", "Se", "Se", "Se", "Se", "Se", "Ta", "Ta", "Ta", "Ta", "Ta", "Ta", "Ta", "Ta", "Ta", "Se", "Se", "Se", "Se", "Se", "Se", "Se", "Se", "Se", "Se", "Se", "Se", "Se", "Se", "Se", "Se", "Se", "Se", "Ta", "Ta", "Ta", "Ta", "Ta", "Ta", "Ta", "Ta", "Ta", "Se", "Se", "Se", "Se", "Se", "Se", "Se", "Se", "Se"], "positions_A": [[-9.689, -5.146, 23.736], [-9.69, -3.476, 25.006], [-9.69, -3.478, 26.73], [-8.244, -4.313, 27.239], [-9.69, -3.475, 22.47], [-9.689, -3.476, 20.739], [-8.241, -4.309, 20.254], [-11.136, -2.64, 23.734], [-11.136, -0.971, 25.004], [-11.136, -0.974, 26.729], [-9.69, -1.808, 27.238], [-11.136, -0.97, 22.465], [-11.135, -0.97, 20.733], [-9.691, -1.808, 20.245], [-12.581, -0.136, 23.734], [-12.582, 1.533, 25.004], [-12.582, 1.531, 26.729], [-11.136, 0.696, 27.238], [-12.581, 1.533, 22.465], [-12.578, 1.533, 20.733], [-11.133, 0.7, 20.238], [-8.243, -2.64, 23.735], [-8.244, -0.97, 25.004], [-8.244, -0.974, 26.729], [-6.798, -1.808, 27.238], [-8.245, -0.97, 22.466], [-8.245, -0.969, 20.733], [-6.8, -1.804, 20.244], [-9.69, -0.136, 23.733], [-9.69, 1.533, 25.003], [-9.69, 1.531, 26.728], [-8.244, 0.697, 27.237], [-9.69, 1.534, 22.464], [-9.688, 1.536, 20.73], [-8.244, 0.7, 20.236], [-11.135, 2.368, 23.734], [-11.136, 4.037, 25.005], [-11.136, 4.035, 26.73], [-9.69, 3.201, 27.238], [-11.134, 4.037, 22.47], [-11.13, 4.038, 20.739], [-9.685, 3.209, 20.244], [-6.797, -0.136, 23.731], [-6.798, 1.533, 25.002], [-6.799, 1.531, 26.727], [-5.353, 0.696, 27.237], [-6.797, 1.534, 22.459], [-6.795, 1.534, 20.723], [-5.348, 0.698, 20.237], [-8.243, 2.368, 23.731], [-8.244, 4.037, 25.003], [-8.244, 4.035, 26.729], [-6.798, 3.2, 27.237], [-8.242, 4.039, 22.465], [-8.238, 4.042, 20.732], [-6.794, 3.207, 20.236], [-9.688, 4.873, 23.735], [-9.69, 6.542, 25.005], [-9.69, 6.539, 26.73], [-8.244, 5.705, 27.238], [-9.688, 6.544, 22.47], [-9.688, 6.546, 20.739], [-8.243, 5.714, 20.244], [-3.906, -0.137, 23.733], [-3.907, 1.533, 25.004], [-3.907, 1.531, 26.729], [-2.461, 0.696, 27.238], [-3.905, 1.532, 22.466], [-3.902, 1.53, 20.734], [-2.452, 0.699, 20.245], [-5.352, 2.368, 23.731], [-5.353, 4.037, 25.003], [-5.353, 4.035, 26.729], [-3.907, 3.201, 27.238], [-5.351, 4.038, 22.464], [-5.348, 4.038, 20.731], [-3.901, 3.2, 20.245], [-6.797, 4.873, 23.733], [-6.798, 6.542, 25.004], [-6.798, 6.539, 26.729], [-5.352, 5.705, 27.238], [-6.796, 6.543, 22.465], [-6.794, 6.544, 20.732], [-5.35, 5.708, 20.238], [-8.243, 7.378, 23.734], [-8.244, 9.047, 25.003], [-8.245, 9.044, 26.729], [-6.798, 8.21, 27.238], [-8.243, 9.046, 22.464], [-8.242, 9.047, 20.731], [-6.795, 8.214, 20.238], [-1.956, 6.54, 16.818], [-4.373, 4.039, 16.817], [-0.997, 3.196, 16.809], [-6.78, 1.527, 16.821], [-3.413, 0.694, 16.817], [-0.036, -0.148, 16.819], [-5.809, -1.812, 16.818], [-5.334, 7.371, 16.819], [-7.743, 4.862, 16.818], [-2.445, 4.592, 15.168], [-4.856, 2.085, 15.168], [-1.484, 1.24, 15.169], [-7.261, -0.424, 15.168], [-3.886, -1.259, 15.165], [-3.411, 7.924, 15.166], [-6.296, -3.761, 15.168], [-5.82, 5.425, 15.165], [-8.229, 2.914, 15.169], [-1.961, 6.536, 13.518], [-4.373, 4.033, 13.518], [-0.999, 3.194, 13.522], [-6.783, 1.526, 13.519], [-3.41, 0.693, 13.518], [-0.036, -0.145, 13.518], [-5.817, -1.814, 13.518], [-5.336, 7.37, 13.514], [-7.748, 4.863, 13.518], [-7.712, -2.226, 10.301], [-2.892, 2.783, 10.301], [-6.748, -5.565, 10.301], [-5.302, 0.278, 10.301], [-1.928, -0.556, 10.301], [-8.676, 1.113, 10.301], [-4.338, -3.061, 10.301], [-3.856, 6.122, 10.301], [-6.266, 3.618, 10.301], [-2.41, 4.731, 8.659], [-4.82, 2.226, 8.659], [-1.446, 1.391, 8.659], [-7.23, -0.278, 8.659], [-3.856, -1.113, 8.659], [-3.374, 8.07, 8.659], [-6.266, -3.618, 8.659], [-5.784, 5.565, 8.659], [-8.194, 3.061, 8.659], [-7.712, -2.226, 7.0], [-2.892, 2.783, 7.0], [-6.748, -5.565, 7.0], [-5.302, 0.278, 7.0], [-1.928, -0.556, 7.0], [-8.676, 1.113, 7.0], [-4.338, -3.061, 7.0], [-3.856, 6.122, 7.0], [-6.266, 3.618, 7.0]]}, "structure_after_dft": {"cell_A": [[-2.892, 10.018, 0.0], [-7.23, -7.513, 0.0], [0.0, 0.0, 34.239]], "symbols": ["W", "N", "Si", "N", "N", "Si", "N", "W", "N", "Si", "N", "N", "Si", "N", "W", "N", "Si", "N", "N", "Si", "N", "W", "N", "Si", "N", "N", "Si", "N", "W", "N", "Si", "N", "N", "Si", "N", "W", "N", "Si", "N", "N", "Si", "N", "W", "N", "Si", "N", "N", "Si", "N", "W", "N", "Si", "N", "N", "Si", "N", "W", "N", "Si", "N", "N", "Si", "N", "W", "N", "Si", "N", "N", "Si", "N", "W", "N", "Si", "N", "N", "Si", "N", "W", "N", "Si", "N", "N", "Si", "N", "W", "N", "Si", "N", "N", "Si", "N", "Se", "Se", "Se", "Se", "Se", "Se", "Se", "Se", "Se", "Ta", "Ta", "Ta", "Ta", "Ta", "Ta", "Ta", "Ta", "Ta", "Se", "Se", "Se", "Se", "Se", "Se", "Se", "Se", "Se", "Se", "Se", "Se", "Se", "Se", "Se", "Se", "Se", "Se", "Ta", "Ta", "Ta", "Ta", "Ta", "Ta", "Ta", "Ta", "Ta", "Se", "Se", "Se", "Se", "Se", "Se", "Se", "Se", "Se"], "positions_A": [[-9.698, -5.155, 23.702], [-9.698, -3.485, 24.951], [-9.697, -3.485, 26.685], [-8.252, -4.32, 27.179], [-9.698, -3.485, 22.454], [-9.698, -3.487, 20.719], [-8.252, -4.32, 20.242], [-11.144, -2.65, 23.7], [-11.143, -0.98, 24.95], [-11.143, -0.98, 26.684], [-9.697, -1.815, 27.178], [-11.144, -0.98, 22.45], [-11.144, -0.981, 20.713], [-9.7, -1.819, 20.229], [-12.589, -0.146, 23.7], [-12.59, 1.524, 24.95], [-12.589, 1.524, 26.684], [-11.143, 0.689, 27.177], [-12.589, 1.523, 22.45], [-12.588, 1.523, 20.714], [-11.142, 0.689, 20.224], [-8.252, -2.649, 23.702], [-8.251, -0.979, 24.95], [-8.251, -0.98, 26.684], [-6.806, -1.815, 27.178], [-8.253, -0.98, 22.449], [-8.255, -0.98, 20.713], [-6.81, -1.816, 20.23], [-9.698, -0.145, 23.699], [-9.696, 1.524, 24.95], [-9.697, 1.524, 26.684], [-8.251, 0.69, 27.177], [-9.698, 1.524, 22.449], [-9.696, 1.526, 20.713], [-8.253, 0.689, 20.222], [-11.143, 2.358, 23.701], [-11.143, 4.028, 24.952], [-11.143, 4.028, 26.686], [-9.697, 3.194, 27.178], [-11.143, 4.028, 22.456], [-11.141, 4.029, 20.721], [-9.695, 3.198, 20.233], [-6.806, -0.145, 23.697], [-6.805, 1.524, 24.948], [-6.806, 1.524, 26.682], [-5.36, 0.689, 27.177], [-6.805, 1.524, 22.445], [-6.805, 1.525, 20.707], [-5.358, 0.688, 20.221], [-8.251, 2.359, 23.698], [-8.25, 4.028, 24.95], [-8.251, 4.028, 26.684], [-6.805, 3.193, 27.177], [-8.25, 4.03, 22.451], [-8.25, 4.032, 20.715], [-6.805, 3.196, 20.223], [-9.697, 4.864, 23.702], [-9.697, 6.534, 24.952], [-9.697, 6.533, 26.685], [-8.251, 5.698, 27.178], [-9.698, 6.534, 22.455], [-9.7, 6.534, 20.72], [-8.254, 5.703, 20.232], [-3.914, -0.146, 23.699], [-3.915, 1.524, 24.95], [-3.914, 1.524, 26.684], [-2.468, 0.689, 27.178], [-3.913, 1.523, 22.45], [-3.912, 1.521, 20.713], [-2.462, 0.688, 20.232], [-5.36, 2.359, 23.698], [-5.36, 4.028, 24.949], [-5.36, 4.028, 26.683], [-3.914, 3.194, 27.178], [-5.359, 4.029, 22.448], [-5.359, 4.028, 20.711], [-3.912, 3.19, 20.229], [-6.805, 4.864, 23.7], [-6.805, 6.533, 24.95], [-6.806, 6.533, 26.684], [-5.36, 5.698, 27.177], [-6.805, 6.534, 22.45], [-6.806, 6.534, 20.714], [-5.361, 5.698, 20.223], [-8.251, 7.368, 23.7], [-8.252, 9.038, 24.949], [-8.252, 9.038, 26.683], [-6.806, 8.202, 27.177], [-8.251, 9.037, 22.448], [-8.253, 9.037, 20.711], [-6.805, 8.204, 20.224], [-1.931, 6.68, 16.864], [-4.37, 4.155, 16.862], [-0.97, 3.317, 16.788], [-6.756, 1.644, 16.857], [-3.406, 0.802, 16.861], [0.001, -0.052, 16.863], [-5.772, -1.673, 16.863], [-5.308, 7.488, 16.944], [-7.695, 4.966, 16.861], [-2.484, 4.774, 15.205], [-4.815, 2.21, 15.208], [-1.474, 1.276, 15.206], [-7.238, -0.319, 15.209], [-3.786, -1.209, 15.206], [-3.479, 8.013, 15.205], [-6.18, -3.616, 15.206], [-5.766, 5.643, 15.204], [-8.215, 3.045, 15.208], [-1.931, 6.678, 13.557], [-4.367, 4.149, 13.558], [-0.97, 3.315, 13.624], [-6.755, 1.645, 13.571], [-3.403, 0.803, 13.56], [0.005, -0.044, 13.557], [-5.779, -1.673, 13.559], [-5.309, 7.489, 13.476], [-7.699, 4.969, 13.558], [-7.712, -2.226, 10.457], [-2.892, 2.783, 10.457], [-6.748, -5.565, 10.457], [-5.302, 0.278, 10.457], [-1.928, -0.556, 10.457], [-8.676, 1.113, 10.457], [-4.338, -3.061, 10.457], [-3.856, 6.122, 10.457], [-6.266, 3.618, 10.457], [-2.41, 4.731, 8.81], [-4.82, 2.226, 8.81], [-1.446, 1.391, 8.81], [-7.23, -0.278, 8.81], [-3.856, -1.113, 8.81], [-3.374, 8.07, 8.81], [-6.266, -3.618, 8.81], [-5.784, 5.565, 8.81], [-8.194, 3.061, 8.81], [-7.712, -2.226, 7.153], [-2.892, 2.783, 7.153], [-6.748, -5.565, 7.153], [-5.302, 0.278, 7.153], [-1.928, -0.556, 7.153], [-8.676, 1.113, 7.153], [-4.338, -3.061, 7.153], [-3.856, 6.122, 7.153], [-6.266, 3.618, 7.153]]}}], "notes_on_the_results": {"notes": ["in the second cell, the contact's top layer has distorted, by up to 0.11 Å, as in a charge density wave that fits this cell or by the sheet's pull, while the slab's bottom was held flat, so the barriers and the step in the vacuum level include any change that this makes in the contact", "in the slab's own method the sheet's valence edge lies at −0.04 eV from the Fermi level, so with 0.1 eV of smearing holes enter that band and hold the Fermi level there; the hole barrier uses HSE06's edge with its spin–orbit shift, which lies at −0.33 eV from that one"]}, "run_times": ["starting structure from the learned potential PET-MAD, 2 runs (46 to 145 atoms): 34 to 64 s each on 16 vCPUs (AMD EPYC).", "r²SCAN+rVV10 relaxation in our DFT code (46 atoms): 198 s on 16 vCPUs (AMD EPYC).", "r²SCAN+rVV10 single point in our DFT code (46 atoms): 116 s on 16 vCPUs (AMD EPYC).", "r²SCAN+rVV10 single points on the whole and its two parts in our DFT code (46 atoms): 78 s on 16 vCPUs (Intel Xeon).", "r²SCAN+rVV10 relaxation in our DFT code (145 atoms): 937 s on 60 vCPUs (AMD EPYC).", "r²SCAN+rVV10 single point in our DFT code (145 atoms): 314 s on 60 vCPUs (AMD EPYC).", "r²SCAN+rVV10 single points on the whole and its two parts in our DFT code (145 atoms): 155 s on 60 vCPUs (AMD EPYC)."]}